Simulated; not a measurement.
{"formula": "LaFe2C2", "space_group": "Fddd", "property": "altermagnetism and spin splitting", "method": {"name": "r²SCAN", "program": "The DFT code and BoltzTraP2 26.3.1", "known_error": "Its classing of a given order agreed with a second analysis for all 137 antiferromagnets in our tests, and r²SCAN overstated the largest splitting by 40% in the one metal that we set against photoemission (Yang et al., arXiv:2405.12575)."}, "notes": ["In the calculated order, spins are opposed in all of the Fe–Fe pairs at 2.49 Å and in none at 2.63 Å. The real crystal's pattern can be another.", "The remaining notes are on the crystal's structure and ground state.", "r²SCAN puts the magnetic metals Cr, Fe and Co too low in energy beside many of their compounds, so one that has been made can seem unstable, most of all where that element is among its competing phases.", "r²SCAN can give a metal moments that are too large, or that the real one lacks, and can choose the wrong order."], "caution": "The crystal's structure or ground state is in some doubt; see the notes after the results.", "structure": {"origin_choice": 2, "cell": {"a": 5.968, "b": 8.663, "c": 9.347}, "sites": [["La", "8a", 0.125, 0.125, 0.125], ["Fe", "16g", 0.125, 0.125, 0.4919], ["C", "16f", 0.125, 0.4492, 0.125]], "relaxed_in": "r²SCAN", "starting_structure": "a calculated one from the Alexandria database"}, "values": {"is_altermagnet": true, "largest_spin_moment_within_a_sphere_μB": 1.07, "wave_type": "d", "mean_splitting_in_the_top_1_eV_of_filled_states_eV": 0.099, "mean_splitting_in_the_bottom_1_eV_of_empty_states_eV": 0.093, "largest_splitting_in_those_filled_states_eV": 0.602, "largest_spin_polarisation_of_a_current_percent": 5, "is_clearly_below_other_sorts_of_order": false, "best_other_order_less_best_altermagnet_meV_per_magnetic_atom": 2.3}, "ground_state": {"method": "r²SCAN", "program": "dft", "energy_above_hull_meV_per_atom": 152, "magnetic_order": "antiferromagnetic", "kind_of_order_is_decided_in_this_method": false}, "notes_on_the_results": {"notes": ["It is an altermagnet, of d-wave type. No translation or inversion takes one spin's atoms to the other's, but a twofold rotation does. So the two spins' bands are split, with a sign that changes across two surfaces through Γ. Of the orders that were searched, the best that isn't an altermagnet lies within 4 meV per Fe of it, which is too close to rank. An order that alternates from cell to cell is no altermagnet. For each of the 4 distinct ways to double the cell, the one that is most like this order was also run, with no atom moved from this order's own relaxed structure. The lowest of those, which alternates across the (001) planes, lies 10 meV per Fe higher. The energy that is given for the best other order counts the lowest of the doubled cells too.", "The splittings leave out spin–orbit coupling, and are between each band and the same band of the other spin at its k-point. A mean splitting is over a mesh of 1,009 k-points that is skewed to keep off the planes where symmetry allows no splitting. The largest splitting found in the top 1 eV of the filled states is 0.60 eV, between −0.27 and +0.33 eV from the Fermi level, at a point near k = (0.35, 0.42, 0.38). Bands are paired in order of energy, which understates a splitting where they cross. By BoltzTraP2, at 300 K and with one relaxation time for both spins, a current is polarised by up to 5%, one way along [2 1 0] and the other way along [2 −1 0]. Here k is in the reciprocal axes of the conventional cell.", "The remaining notes are on the crystal's structure and ground state.", "Another structure of this formula, one from Alexandria in space group I4/mmm, lies 29 meV per atom below the crystal.", "The magnetic order is undecided, since the lowest states are too close to rank with confidence."]}, "run_times": {"this_property": ["r²SCAN single point with band energies (10 atoms, 720 k-points, bands at 504 k-points, spin-polarised): 36 s on 16 vCPUs (AMD EPYC).", "BoltzTraP2, band interpolation and Boltzmann transport for one spin (10 atoms, 5 bands, 546 irreducible k-points): 4 s on 16 vCPUs (AMD EPYC).", "r²SCAN single point, 9 runs (spin-polarised): from 13 s (10 atoms, 360 k-points) to 52 s (20 atoms, 180 k-points) on 16 vCPUs, summing to 5.2 min.", "Together these used 94 vCPU-minutes."]}}